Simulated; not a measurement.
{"formula": "Rb4CaBr6", "space_group": "R-3c", "property": "infrared spectrum", "method": {"name": "r²SCAN+rVV10, from the harmonic vibrations at Γ and the Born charges, with the response to a field in r²SCAN", "program": "dft", "known_error": "In our tests of r²SCAN on 200 measured infrared and Raman lines of 41 crystals, half of the frequencies were within 1.6% and nine in ten within 7%, soft ones worst, but no intensity was compared with a measurement."}, "notes": ["By symmetry, the optical modes are 4A1g + 10Eg, seen in Raman spectra alone; 6A2u + 11Eu, seen in infrared spectra alone; and 5A1u + 6A2g, seen in neither.", "Only a few kinds of bond are examined in naming a mode's motion, so it may also stretch others.", "The lines are at their harmonic, transverse frequencies. Stability away from Γ wasn't calculated. Intensities are areas, averaged over directions and for a mole of the formula as it's written. A relative one has the largest as 100, and is null where symmetry forbids the line. Brackets give the direction of the field that is absorbed. Only the main shares of the kinetic energy are given.", "The remaining notes are on the crystal's structure and ground state.", "The gap of a halide in r²SCAN+rVV10 is typically 25 to 35% too narrow, by our tests."], "structure": {"cell": {"a": 13.056, "c": 16.322}, "sites": [["Rb", "6a", 0, 0, 0.25], ["Rb", "18e", 0.3762, 0, 0.25], ["Ca", "6b", 0, 0, 0], ["Br", "36f", 0.0306, 0.1936, 0.3975]], "relaxed_in": "r²SCAN+rVV10", "starting_structure": "a calculated one from the Materials Cloud three-dimensional crystals database, as copied in the data set Massive Atomic Diversity"}, "values": {"infrared_active_lines": 17, "strongest_line_cm-1": 199, "its_intensity_km_per_mol": 206, "total_intensity_km_per_mol": 834, "highest_polar_longitudinal_frequency_cm-1": 224, "lines": [{"frequency_cm-1": 24, "symmetry": "Eg", "relative_intensity": null, "raman_active": true, "kinetic_energy": "Rb 54%, Br 46%"}, {"frequency_cm-1": 47, "symmetry": "A2u (∥ c)", "relative_intensity": 0, "raman_active": false, "kinetic_energy": "Br 70%, Rb 29%"}, {"frequency_cm-1": 48, "symmetry": "A1g", "relative_intensity": null, "raman_active": true, "kinetic_energy": "Rb 68%, Br 32%"}, {"frequency_cm-1": 49, "symmetry": "Eu (⊥ c)", "relative_intensity": 4, "raman_active": false, "kinetic_energy": "Br 56%, Rb 42%"}, {"frequency_cm-1": 50, "symmetry": "A2g", "relative_intensity": null, "raman_active": false, "kinetic_energy": "Br 82%, Rb 18%"}, {"frequency_cm-1": 52, "symmetry": "A1u", "relative_intensity": null, "raman_active": false, "kinetic_energy": "Br 46%, Rb 46%"}, {"frequency_cm-1": 53, "symmetry": "Eu (⊥ c)", "relative_intensity": 0, "raman_active": false, "kinetic_energy": "Br 63%, Rb 30%"}, {"frequency_cm-1": 55, "symmetry": "A2g", "relative_intensity": null, "raman_active": false, "kinetic_energy": "Rb 67%, Br 33%"}, {"frequency_cm-1": 56, "symmetry": "Eu (⊥ c)", "relative_intensity": 1, "raman_active": false, "kinetic_energy": "Rb 87%"}, {"frequency_cm-1": 58, "symmetry": "Eg", "relative_intensity": null, "raman_active": true, "kinetic_energy": "Rb 84%, Br 16%"}, {"frequency_cm-1": 62, "symmetry": "A1u", "relative_intensity": null, "raman_active": false, "kinetic_energy": "Br 82%, Rb 16%"}, {"frequency_cm-1": 63, "symmetry": "Eg", "relative_intensity": null, "raman_active": true, "kinetic_energy": "Rb 54%, Br 46%"}, {"frequency_cm-1": 63, "symmetry": "Eu (⊥ c)", "relative_intensity": 14, "raman_active": false, "kinetic_energy": "Rb 57%, Br 40%"}, {"frequency_cm-1": 66, "symmetry": "A1g", "relative_intensity": null, "raman_active": true, "kinetic_energy": "Br 70%, Rb 30%"}, {"frequency_cm-1": 67, "symmetry": "A2g", "relative_intensity": null, "raman_active": false, "kinetic_energy": "Rb 60%, Br 40%"}, {"frequency_cm-1": 70, "symmetry": "Eg", "relative_intensity": null, "raman_active": true, "kinetic_energy": "Br 79%, Rb 21%"}, {"frequency_cm-1": 72, "symmetry": "A2u (∥ c)", "relative_intensity": 14, "raman_active": false, "kinetic_energy": "Rb 65%, Br 31%"}, {"frequency_cm-1": 75, "symmetry": "Eg", "relative_intensity": null, "raman_active": true, "kinetic_energy": "Rb 81%, Br 19%"}, {"frequency_cm-1": 76, "symmetry": "A1u", "relative_intensity": null, "raman_active": false, "kinetic_energy": "Br 63%, Rb 36%"}, {"frequency_cm-1": 79, "symmetry": "Eu (⊥ c)", "relative_intensity": 19, "raman_active": false, "kinetic_energy": "Br 81%, Rb 15%"}, {"frequency_cm-1": 81, "symmetry": "A2u (∥ c)", "relative_intensity": 5, "raman_active": false, "kinetic_energy": "Rb 84%, Br 16%"}, {"frequency_cm-1": 84, "symmetry": "Eg", "relative_intensity": null, "raman_active": true, "kinetic_energy": "Br 52%, Rb 48%"}, {"frequency_cm-1": 85, "symmetry": "Eu (⊥ c)", "relative_intensity": 53, "raman_active": false, "kinetic_energy": "Rb 67%, Br 32%"}, {"frequency_cm-1": 86, "symmetry": "Eg", "relative_intensity": null, "raman_active": true, "kinetic_energy": "Br 85%, Rb 15%"}, {"frequency_cm-1": 86, "symmetry": "A2u (∥ c)", "relative_intensity": 1, "raman_active": false, "kinetic_energy": "Br 82%"}, {"frequency_cm-1": 89, "symmetry": "Eu (⊥ c)", "relative_intensity": 2, "raman_active": false, "kinetic_energy": "Br 76%, Rb 19%"}, {"frequency_cm-1": 92, "symmetry": "A2g", "relative_intensity": null, "raman_active": false, "kinetic_energy": "Rb 84%, Br 16%"}, {"frequency_cm-1": 94, "symmetry": "Eu (⊥ c)", "relative_intensity": 0, "raman_active": false, "kinetic_energy": "Br 93%"}, {"frequency_cm-1": 98, "symmetry": "A1g", "relative_intensity": null, "raman_active": true, "kinetic_energy": "Br 98%"}, {"frequency_cm-1": 99, "symmetry": "Eg", "relative_intensity": null, "raman_active": true, "kinetic_energy": "Br 71%, Rb 29%"}, {"frequency_cm-1": 100, "symmetry": "Eu (⊥ c)", "relative_intensity": 23, "raman_active": false, "kinetic_energy": "Br 62%, Rb 37%"}, {"frequency_cm-1": 107, "symmetry": "Eg", "relative_intensity": null, "raman_active": true, "kinetic_energy": "Br 96%"}, {"frequency_cm-1": 107, "symmetry": "A1u", "relative_intensity": null, "raman_active": false, "kinetic_energy": "Br 95%"}, {"frequency_cm-1": 116, "symmetry": "A2u (∥ c)", "relative_intensity": 52, "raman_active": false, "kinetic_energy": "Rb 67%, Br 32%"}, {"frequency_cm-1": 116, "symmetry": "Eg", "relative_intensity": null, "raman_active": true, "kinetic_energy": "Br 91%"}, {"frequency_cm-1": 121, "symmetry": "A2g", "relative_intensity": null, "raman_active": false, "kinetic_energy": "Rb 67%, Br 33%"}, {"frequency_cm-1": 129, "symmetry": "A2g", "relative_intensity": null, "raman_active": false, "kinetic_energy": "Br 96%"}, {"frequency_cm-1": 132, "symmetry": "A1g", "relative_intensity": null, "raman_active": true, "kinetic_energy": "Br 100%"}, {"frequency_cm-1": 199, "symmetry": "Eu (⊥ c)", "relative_intensity": 100, "raman_active": false, "kinetic_energy": "Ca 86%", "motion": "stretches Ca–Br"}, {"frequency_cm-1": 205, "symmetry": "A2u (∥ c)", "relative_intensity": 69, "raman_active": false, "kinetic_energy": "Ca 85%", "motion": "stretches Ca–Br"}, {"frequency_cm-1": 206, "symmetry": "Eu (⊥ c)", "relative_intensity": 47, "raman_active": false, "kinetic_energy": "Ca 83%, Br 16%", "motion": "stretches Ca–Br"}, {"frequency_cm-1": 209, "symmetry": "A1u", "relative_intensity": null, "raman_active": false, "kinetic_energy": "Ca 86%", "motion": "stretches Ca–Br"}]}, "ground_state": {"method": "r²SCAN+rVV10", "program": "dft", "energy_above_hull_meV_per_atom": 0, "magnetic_order": "none"}, "notes_on_the_results": {"notes": ["The Born charges, as means over directions and each element's atoms, are 1.18 for Rb, 2.16 for Ca and −1.15 for Br."]}, "run_times": {"this_property": ["r²SCAN+rVV10 finite-difference Γ-point phonons with their ground state (22 atoms, 3×3×3 k-mesh): 98 s on 16 vCPUs (AMD EPYC).", "r²SCAN DFPT permittivity and Born charges with their ground state (22 atoms, 3×3×3 k-mesh, further k-points of its own for the field's response): 18 s on 16 vCPUs (AMD EPYC).", "Together these used 31 vCPU-minutes."]}}